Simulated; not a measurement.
{"formula": "MgCoIn2", "space_group": "Imm2", "property": "relaxed structure and formation energy", "method": {"name": "r²SCAN", "program": "dft", "known_error": "On magnetic metals in our tests, it missed measured formation enthalpies by 0.08 eV per atom and volumes by 2% on average. Its competing phases and elements may have used any of our builds. Put on one zero, their energies agreed within 0.13 meV per atom in nine of ten, but about one magnetic run in fifty ended in another state."}, "notes": ["A learned potential took the relaxation's first steps, and DFT finished it. No distortion of lower symmetry was looked for, except any that an order of spins or orbitals brings, so the crystal may be unstable against one.", "The hull is built from a list of measured and predicted phases of these elements, in the same method. Most of those were relaxed by a learned potential and then loosely by DFT, which in a few left the potential's cell as it was.", "In our tests the cohesive energies of 22 transition metals missed by 0.4 eV per atom on average, and a compound carries its elements' errors in proportion.", "The states at the Fermi level are averaged over about 0.1 eV.", "A label such as In1 counts that element's sites, in the structure's order.", "The formation energy is relative to hcp Mg, ferromagnetic fcc Co (lower in r²SCAN than its usual form) and tetragonal In.", "Our list of phases has no other structure of this formula, so none was compared.", "r²SCAN puts the magnetic metals Cr, Fe and Co too low in energy beside many of their compounds, so one that has been made can seem unstable, most of all where that element is among its competing phases. In our tests, the formation energies of CoSb, Co₂P, Zr₂Co, HfCo₂, FeGe, FeSi and Cr₃Si lay about 0.1 to 0.2 eV per atom above measured ones, but those of Pt's alloys with Cr or Fe (CrPt₃, FePt, FePt₃ and Fe₃Pt) lay about as far below.", "r²SCAN can give a metal moments that are too large, or that the real one lacks, and can choose the wrong order."], "structure": {"cell": {"a": 2.898, "b": 4.323, "c": 13.061}, "sites": [["Mg", "2a", 0, 0, 0], ["Co", "2b", 0, 0.5, 0.3194], ["In", "2a", 0, 0, 0.6382], ["In", "2b", 0, 0.5, 0.8243]], "relaxed_in": "r²SCAN", "before_relaxation": {"source": "a calculated one from the Alexandria database", "space_group": "Imm2", "cell": {"a": 2.951, "b": 4.347, "c": 12.803}, "sites": [["Mg", "2a", 0, 0, 0], ["Co", "2b", 0, 0.5, 0.3218], ["In", "2a", 0, 0, 0.6419], ["In", "2b", 0, 0.5, 0.828]]}}, "values": {"formation_energy_eV_per_atom": 0.051, "energy_above_hull_meV_per_atom": 130, "cohesive_energy_eV_per_atom": 2.76, "band_gap_eV": 0.0, "states_at_fermi_level_per_eV_per_atom": 0.46, "unenhanced_sommerfeld_coefficient_mJ_per_K2_per_mol_of_atoms": 1.08, "density_g_per_cm3": 6.35, "volume_Å3_per_atom": 20.45, "magnetic_order": "antiferromagnetic", "kind_of_order_is_decided_in_this_method": true, "net_moment_μB_per_formula_unit": 0.0, "dimensions_of_bonding": 3, "is_polar": true, "nearest_neighbours_Å": {"Co–In": 2.6, "Mg–Co": 2.77}, "neighbours": {"Mg": "2 Co at 2.77 Å, 2 Mg at 2.90 Å and 6 In (2 at 3.15 and 4 at 3.17 Å)", "Co": "6 In (4 at 2.60 and 2 at 2.77 Å), 2 Mg at 2.77 Å and 2 Co at 2.90 Å", "In1": "2 Co at 2.77 Å, 4 In (2 at 2.90 and 2 at 3.25 Å) and 4 Mg at 3.17 Å", "In2": "4 Co at 2.60 Å, 4 In (2 at 2.90 and 2 at 3.25 Å) and 2 Mg at 3.15 Å"}, "lowest_mixture_of_other_formulas": [{"formula": "Mg3In4", "space_group": "Cmmm", "share_of_atoms": 0.477, "formation_energy_eV_per_atom": -0.123, "structure_is_by_analogy": true}, {"formula": "MgCo2In5", "space_group": "P4_2/m", "share_of_atoms": 0.364, "formation_energy_eV_per_atom": -0.057, "structure_is_by_analogy": true}, {"formula": "Co", "share_of_atoms": 0.159}], "energy_above_that_mixture_meV_per_atom": 130}, "run_times": {"relaxation_and_ground_state": ["The learned potential PET-OMat, first guess at the structure, which DFT may not use (4 atoms): 7 s on 4 vCPUs (AMD EPYC).", "r²SCAN single point, 12 runs: from 9 s (4 atoms, 560 k-points, light settings) to 57 s (4 atoms, 1,024 k-points, spin-polarised, light settings) on 4 vCPUs (Intel Xeon), summing to 6.4 min.", "r²SCAN single point, 15 runs (spin-polarised): from 8 s (8 atoms, 400 k-points, light settings) to 69 s (8 atoms, 1,600 k-points) on 16 vCPUs (Intel Xeon), summing to 7.5 min.", "r²SCAN relaxation, 10 runs (spin-polarised): from 13 s (4 atoms, 480 k-points, 6 steps) to 89 s (4 atoms, 3,072 k-points, 5 steps) on 16 vCPUs, summing to 6.9 min.", "r²SCAN single point with band energies (8 atoms, 540 k-points, bands at 377 k-points, spin-polarised): 2.3 min on 16 vCPUs (Intel Xeon).", "Together these used 4.9 vCPU-hours."]}}